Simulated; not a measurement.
{"formula": "LaGaSnGe", "space_group": "Pmmm", "property": "Bader charges", "method": {"name": "r²SCAN, with Bader's analysis of the density", "program": "our DFT code", "known_error": "In our tests on over 100 crystals, our DFT code's and VASP's mean charges of an element differed by 0.01 e in the median, and by about 0.3 e at most, in perchlorates, where our DFT code's match a calculation with all the electrons."}, "notes": ["A Bader charge is not an oxidation state: in a salt it's usually smaller, and in an alloy it also counts how the atoms share the space.", "Our own script averages the atoms' charges, and gives any maximum of the density on a bond between two like atoms of a non-metal or metalloid to those atoms.", "Electrons between the atoms, as in an electride, count as an atom's unless the density has a maximum there.", "The values leave out spin–orbit coupling.", "The remaining notes are on the crystal's structure and ground state.", "r²SCAN puts grey tin, the reference for Sn, about 0.1 eV per atom too far below white tin, the metal (against the real difference in Mehl et al., arXiv:2010.07168). So a metal's formation energy can be about 0.1 eV too high for each Sn atom, as our fit to measured intermetallics also finds, with a wide scatter. That changes its energy above the hull only where elemental Sn is a competing phase."], "values": {"mean_charges_e": {"La": 1.33, "Ga": -0.3, "Sn": -0.34, "Ge": -0.7}, "mean_basin_volumes_Å3": {"La": 21.8, "Ga": 21.8, "Sn": 26.9, "Ge": 24.8}}, "structure": {"cell": {"a": 4.382, "b": 4.638, "c": 4.684}, "sites": [["La", "1a", 0, 0, 0], ["Ga", "1d", 0.5, 0, 0.5], ["Sn", "1g", 0, 0.5, 0.5], ["Ge", "1f", 0.5, 0.5, 0]], "relaxed_in": "r²SCAN", "starting_structure": "a calculated one from the Alexandria database"}, "ground_state": {"method": "r²SCAN", "program": "our DFT code", "energy_above_hull_meV_per_atom": 148, "magnetic_order": "none"}, "run_times": {"this_property": ["Our DFT code, r²SCAN single point with Bader charges (4 atoms, 2,200 k-points): 28 s on 4 vCPUs (AMD EPYC)."]}}